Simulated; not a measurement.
{"formula": "RhPt4", "space_group": "I4/m", "property": "relaxed structure and formation energy", "method": {"name": "r²SCAN", "program": "dft", "known_error": "On alloys and other crystals with few anions or none in our tests, it missed measured formation enthalpies by 0.05 eV per atom and volumes by 1.5% on average. Its competing phases and elements may have used one too. Put on one zero, their energies agreed within 0.13 meV per atom in nine of ten, but about one magnetic run in fifty ended in another state."}, "notes": ["A learned potential took the relaxation's first steps, and DFT finished it. No distortion of lower symmetry was looked for, except any that an order of spins or orbitals brings, so the crystal may be unstable against one.", "The values with spin–orbit coupling rest on a further run, with no atom moved and the spins started along c. All the others leave it out.", "The hull is built from a list of measured and predicted phases of these elements, in the same method. Most of those were relaxed by a learned potential and then loosely by DFT, which in a few left the potential's cell as it was.", "In our tests the cohesive energies of 22 transition metals missed by 0.4 eV per atom on average, and a compound carries its elements' errors in proportion.", "The states at the Fermi level are averaged over about 0.1 eV.", "The formation energy is relative to fcc Rh and fcc Pt.", "Our list of phases has no other structure of this formula, so none was compared.", "The magnetic orders were compared without spin–orbit coupling, which is strong on Rh, and can change which is lowest.", "r²SCAN can give a metal moments that are too large, or that the real one lacks, and can choose the wrong order."], "values": {"formation_energy_eV_per_atom": -0.02, "energy_above_hull_meV_per_atom": 0, "cohesive_energy_eV_per_atom": 5.65, "band_gap_eV": 0.0, "states_at_fermi_level_per_eV_per_atom": 1.26, "unenhanced_sommerfeld_coefficient_mJ_per_K2_per_mol_of_atoms": 2.97, "density_g_per_cm3": 19.48, "volume_Å3_per_atom": 15.05, "magnetic_order": "ferromagnetic", "kind_of_order_is_decided_in_this_method": true, "net_moment_μB_per_formula_unit": 2.4, "formation_energy_with_spin_orbit_eV_per_atom": -0.023, "band_gap_with_spin_orbit_eV": 0.0, "states_at_fermi_level_with_spin_orbit_per_eV_per_atom": 1.23, "dimensions_of_bonding": 3, "is_polar": false, "nearest_neighbours_Å": {"Pt–Pt": 2.76, "Rh–Pt": 2.77}, "neighbours": {"Rh": "12 Pt at 2.77 Å [cuboctahedron]", "Pt": "9 Pt at 2.76 to 2.79 Å and 3 Rh at 2.77 Å [cuboctahedron]"}, "shortest_distances_of_other_pairs_Å": {"Rh–Rh": 3.92}, "lowest_mixture_of_other_formulas": [{"formula": "RhPt3", "space_group": "I4/mmm", "share_of_atoms": 0.8, "formation_energy_eV_per_atom": -0.025, "structure_is_from": "the Materials Project"}, {"formula": "Pt", "share_of_atoms": 0.2}], "energy_above_that_mixture_meV_per_atom": 0}, "structure": {"cell": {"a": 6.2, "c": 3.917}, "sites": [["Rh", "2a", 0, 0, 0], ["Pt", "8h", 0.2011, 0.3985, 0]], "relaxed_in": "r²SCAN", "before_relaxation": {"source": "a calculated one from the Alexandria database", "space_group": "I4/m", "cell": {"a": 6.256, "c": 3.926}, "sites": [["Rh", "2a", 0, 0, 0], ["Pt", "8h", 0.2015, 0.3995, 0]]}}, "notes_on_the_results": {"notes": ["The relaxed crystal is itself among the listed phases, one from Alexandria."]}, "run_times": {"relaxation_and_ground_state": ["The learned potential PET-MAD, first guess at the structure, which DFT may not use (5 atoms): 12 s on 4 vCPUs (AMD EPYC).", "r²SCAN single point, 8 runs: from 8 s (5 atoms, 640 k-points, light settings) to 24 s (5 atoms, 1,215 k-points, spin-polarised) on 4 vCPUs (AMD EPYC), summing to 2.0 min.", "r²SCAN single point, 5 runs (spin-polarised, light settings): from 10 s (10 atoms, 320 k-points) to 23 s (20 atoms, 160 k-points) on 16 vCPUs (AMD EPYC), summing to 82 s.", "r²SCAN relaxation, 3 runs (spin-polarised): from 8 s (5 atoms, 500 k-points, 4 steps) to 24 s (10 atoms, 288 k-points, 4 steps) on 16 vCPUs (AMD EPYC), summing to 49 s.", "r²SCAN relaxation (5 atoms, 500 k-points, 4 steps): 12 s on 4 vCPUs (AMD EPYC).", "r²SCAN single point, 2 runs (5 atoms, 640 k-points, spin-polarised, light settings): 38 to 48 s each on 4 vCPUs (AMD EPYC).", "r²SCAN single point with band energies (5 atoms, 1,215 k-points, bands at 411 k-points, spin-polarised): 13 s on 16 vCPUs (AMD EPYC).", "r²SCAN single point with density of states (5 atoms, 360 k-points, 2,880-point k-mesh for the density of states, spin-polarised): 12 s on 16 vCPUs (AMD EPYC).", "r²SCAN+SOC single point with density of states (5 atoms, 360 k-points, 2,880-point k-mesh for the density of states): 55 s on 16 vCPUs (AMD EPYC).", "Together these used 72 vCPU-minutes."]}}